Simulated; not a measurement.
{"formula": "Zn3MnCr8Se16", "space_group": "R3m", "property": "band gap and magnetic moments under pressure", "method": {"name": "r²SCAN, from cells of slightly less and more volume with the shape and atoms relaxed, at 0 K", "program": "dft", "known_error": "In our tests of r²SCAN on nine mostly stiff crystals without moments, the gap's dE/d ln V was on average 1.0 eV from the measured one and its dE/dP 7 meV per GPa, though a soft crystal's error per GPa can be many times that, and those tests say nothing of a magnet's slopes."}, "notes": ["The remaining notes are on the crystal's structure and ground state.", "r²SCAN can choose the wrong magnetic order, or give one to a crystal that really has none."], "caution": "Some of these results are doubtful; see the notes after them.", "values": {"gap_slope_with_pressure_meV_per_GPa": null, "gap_slope_with_log_volume_eV": null, "least_direct_gap_slope_with_log_volume_eV": null, "log_moment_slope_with_log_volume": 0.4, "hydrostatic_bulk_modulus_GPa": 77.5}, "structure": {"cell": {"a": 7.472, "c": 36.609}, "sites": [["Zn", "3a", 0, 0, 0], ["Zn", "3a", 0, 0, 0.1249], ["Zn", "3a", 0, 0, 0.5], ["Mn", "3a", 0, 0, 0.6252], ["Cr", "3a", 0, 0, 0.3126], ["Cr", "3a", 0, 0, 0.8124], ["Cr", "9b", 0.1664, 0.8336, 0.3963], ["Cr", "9b", 0.1668, 0.8332, 0.8954], ["Se", "3a", 0, 0, 0.1919], ["Se", "3a", 0, 0, 0.433], ["Se", "3a", 0, 0, 0.6932], ["Se", "3a", 0, 0, 0.9326], ["Se", "9b", 0.1525, 0.8475, 0.2689], ["Se", "9b", 0.1541, 0.8459, 0.7694], ["Se", "9b", 0.1793, 0.8207, 0.0226], ["Se", "9b", 0.1793, 0.8207, 0.5222]], "relaxed_in": "r²SCAN", "starting_structure": "a calculated one from the Materials Project"}, "ground_state": {"method": "r²SCAN", "program": "dft", "energy_above_hull_meV_per_atom": 0, "band_gap_eV": 0.79, "magnetic_order": "ferromagnetic"}, "notes_on_the_results": {"notes": ["With 2% less and more volume (steps of 0.02 in ln V), and the shape and atoms relaxed, in the same magnetic order, the pressure changes by +1.62 and −1.48 GPa, which is a bulk modulus of 77.5 GPa. Each 1% of volume changes a by 0.34% and c by 0.33%.", "The r²SCAN gap changes by −58 meV when squeezed and by +40 meV when stretched. Those make no single slope, as the bottom of the conduction bands moves to another k-point when stretched. The squeezed side alone gives a dE/d ln V of 2.90 eV and the stretched side 2.00, and neither counts as a result.", "The least direct gap is given no slope, since the cell folds the bands of a smaller one.", "The integral of the spin density's size, which is 1.19 μB per atom, changes by −0.78% when squeezed and by +0.80% when stretched, so d ln m/d ln V is 0.40. The net moment doesn't change.", "The remaining notes are on the crystal's structure and ground state.", "Without a U, the gap in r²SCAN of a compound with moments on an open d shell can be several times too narrow."]}, "run_times": {"this_property": ["r²SCAN relaxation in a fixed cell, 5 runs (28 atoms, 64 k-points, spin-polarised): from 41 s (1 step) to 2.6 min (4 steps) on 16 vCPUs (Intel Xeon), summing to 8.7 min.", "r²SCAN single point with band energies, 3 runs (28 atoms, 64 k-points, bands at 8 k-points, spin-polarised): 39 to 50 s each on 16 vCPUs (Intel Xeon), summing to 2.2 min.", "Together these used 2.9 vCPU-hours."]}}